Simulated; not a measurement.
{"formula": "Ba3Pt2Ga9", "space_group": "Immm", "property": "plasma frequency and Fermi velocity", "method": {"name": "r²SCAN", "program": "The DFT code and BoltzTraP2 26.3.1", "known_error": "In our tests on 28 metals, its plasma frequencies missed the measured ones by 13% in the median and were mostly too high, most of all in the magnets Fe and FeSn, at 1.7 and 2.6 times the measured."}, "notes": ["BoltzTraP2 interpolated the bands from 790 irreducible k-points. The sums over the Fermi surface are at 300 K, without spin–orbit coupling. The plasma frequency is Drude's, unscreened. All electrons are taken to have one mean free path λ, which isn't calculated. Correlations that make electrons heavier are left out."], "structure": {"cell": {"a": 4.369, "b": 11.581, "c": 12.64}, "sites": [["Ba", "2a", 0, 0, 0], ["Ba", "4i", 0, 0, 0.3018], ["Pt", "4h", 0, 0.2253, 0.5], ["Ga", "2d", 0.5, 0, 0.5], ["Ga", "8l", 0, 0.2955, 0.112], ["Ga", "8l", 0, 0.3239, 0.3218]], "relaxed_in": "r²SCAN", "starting_structure": "a calculated one from the Alexandria database"}, "values": {"plasma_frequency_eV": 3.33, "rms_fermi_velocity_1e5_m_per_s": 5.08, "resistivity_times_mean_free_path_1e-16_ohm_m2": 24.8, "lowest_plasma_frequency_eV": 3.11, "highest_plasma_frequency_eV": 3.7, "resistivity_times_mean_free_path_along_best_axis_1e-16_ohm_m2": 20.8, "resistivity_times_mean_free_path_along_worst_axis_1e-16_ohm_m2": 28.8}, "ground_state": {"method": "r²SCAN", "program": "dft", "energy_above_hull_meV_per_atom": 92, "magnetic_order": "none"}, "notes_on_the_results": {"notes": ["The plasma frequency is 3.70 eV along a, 3.15 along c and 3.11 along b, with a root mean square of 3.33. On their own k-mesh, these sums have 0.38 states per eV and atom at the Fermi level.", "The resistivity times λ is 20.8 × 10⁻¹⁶ Ω m² along a, 26.1 along b and 28.8 along c, with a harmonic mean of 24.8."]}, "run_times": {"this_property": ["r²SCAN single point with band energies, 7 runs (14 atoms, 160 k-points): from 16 s (bands at 54 k-points) to 66 s (bands at 790 k-points) on 16 vCPUs, summing to 3.8 min.", "BoltzTraP2, band interpolation and Boltzmann transport, 4 runs (14 atoms): from 3 s (6 bands, 54 irreducible k-points) to 5 s (7 bands, 790 irreducible k-points) on 4 vCPUs (AMD EPYC), summing to 16 s.", "Together these used 62 vCPU-minutes."]}}